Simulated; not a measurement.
{"formula": "Y6GeSe3S2", "space_group": "C2/m", "property": "plasma frequency and Fermi velocity", "method": {"name": "r²SCAN", "program": "The DFT code and BoltzTraP2 26.3.1", "known_error": "In our tests on 28 metals, its plasma frequencies missed the measured ones by 13% in the median and were mostly too high, most of all in the magnets Fe and FeSn, at 1.7 and 2.6 times the measured."}, "notes": ["BoltzTraP2 interpolated the bands from 595 irreducible k-points. The sums over the Fermi surface are at 300 K, without spin–orbit coupling. The plasma frequency is Drude's, unscreened. All electrons are taken to have one mean free path λ, which isn't calculated. Correlations that make electrons heavier are left out."], "structure": {"cell": {"a": 6.965, "b": 12.052, "c": 7.066, "beta": 109.13}, "sites": [["Y", "4i", 0.2563, 0, 0.7682], ["Y", "8j", 0.2438, 0.1669, 0.2315], ["Ge", "2a", 0, 0, 0], ["Se", "2d", 0, 0.5, 0.5], ["Se", "4h", 0, 0.167, 0.5], ["S", "4g", 0, 0.3334, 0]], "relaxed_in": "r²SCAN", "starting_structure": "a calculated one from the Alexandria database"}, "values": {"plasma_frequency_eV": 4.04, "rms_fermi_velocity_1e5_m_per_s": 6.45, "resistivity_times_mean_free_path_1e-16_ohm_m2": 20.3, "lowest_plasma_frequency_eV": 3.53, "highest_plasma_frequency_eV": 4.3, "resistivity_times_mean_free_path_along_best_axis_1e-16_ohm_m2": 18.2, "resistivity_times_mean_free_path_along_worst_axis_1e-16_ohm_m2": 26.2}, "ground_state": {"method": "r²SCAN", "program": "dft", "energy_above_hull_meV_per_atom": 2, "magnetic_order": "none"}, "notes_on_the_results": {"notes": ["The plasma frequency is 4.30 eV at 9° from a, 4.23 along b and 3.53 at 9° from the normal to the ab plane, with a root mean square of 4.04. On their own k-mesh, these sums have 0.35 states per eV and atom at the Fermi level.", "The resistivity times λ is 18.2 × 10⁻¹⁶ Ω m² along b, 18.3 at 9° from the normal to the bc plane and 26.2 at 9° from c, with a harmonic mean of 20.3."]}, "run_times": {"this_property": ["r²SCAN single point with band energies, 5 runs (12 atoms, 180 k-points): from 12 s (bands at 84 k-points) to 32 s (bands at 595 k-points) on 16 vCPUs (AMD EPYC), summing to 1.8 min.", "BoltzTraP2, band interpolation and Boltzmann transport, 3 runs (12 atoms, 5 bands): from 4 s (84 irreducible k-points) to 6 s (222 irreducible k-points) on 4 vCPUs (AMD EPYC), summing to 15 s.", "Together these used 30 vCPU-minutes."]}}